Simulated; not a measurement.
{"series": "On GaF₃(01-12) at its fivefold site, HL hands one L to one Ga atom, and leaves with one of the surface's halogen atoms", "what_changes": "the ligand L", "about": "These values are gathered from the members' own records, and the series may have further members that aren't given here. A pair of members is compared in the methods that have both. The methods disagree on it if two put it in opposite orders, each by more than any stated margin, and it's otherwise too close to tell if one is within that margin. Signs are counted likewise. A percentage is null where the mean size is within the margin. Agreement between methods doesn't show that they're right.", "quantities": [{"quantity": "the barrier from the lowest earlier minimum on the surface to the saddle, in eV", "methods_and_checks": ["A model of a step in thermal atomic layer etching. Materials and reagents are varied systematically, so this pair needn't be a known or workable etch. A star marks what is bound to the surface. Each gas is the one written molecule, though some would condense or form dimers, as those of Al and Ga do strongly. Plane-wave PAW DFT on slabs in the DFT code, with no zero-point terms. A learned potential proposed the structures, r²SCAN+rVV10 converged them, and any other method is a single point on those. This sort missed our check against the temperatures at which chlorosilanes begin to exchange Cl for F on fluoride powders, which tests only an order. Over 14 cases, the path's highest point over the free reagent in r²SCAN+rVV10 put 16 of 22 like pairs (73%) in the measured order, where the mark was 75% and chance gives 50%. No other reagent or sort of surface was tested. Si(CH₃)₄, which doesn't react, lay above SiCl₄ on 5 of the 5 fluorides that have both values, where the mark was 5 of 6. No single step's measured barrier was found. RPBE has no dispersion term, so can put a state that dispersion binds, as it does a large adsorbed molecule, far too high. The methods' agreement is therefore also counted without it. A search with twice the effort and another seed led DFT to a highest saddle or a product over 0.1 eV lower in 8 of 28 repeated cases (by up to 1.19 eV), and to another sort of outcome in 3. On bare oxides alone, it found a lower one in 4 of 7. "], "members": [{"member": "Br", "note": "F* + HBr → Br* + HF. H goes to a terminal F that isn't bonded to that Ga atom. The H–F bond is already made at the path's start, and its forming may have a barrier. In r²SCAN+rVV10 this path's own products lie 0.1 eV above the saddle. Its own record lists a doubt. Its path starts with one bond already parted, for which no saddle was located.", "r²SCAN+rVV10": 0.82, "HSE06-D3(BJ)": 0.77, "rev-vdW-DF2": 0.71, "RPBE": 0.66, "ωB97M-V": 0.69}, {"member": "Cl", "note": "F* + HCl → Cl* + HF. H goes to a terminal F that isn't bonded to that Ga atom. Once the gas had left, the ligand moved to another atom. The path rises with no saddle."}, {"member": "HCOO", "note": "F* + HCOOH → HCOO* + HF. H goes to a terminal F that isn't bonded to that Ga atom. A learned potential found a lower route with no saddle. Its own record lists a doubt.", "r²SCAN+rVV10": 1.28, "HSE06-D3(BJ)": 1.36, "rev-vdW-DF2": 1.22, "RPBE": 1.34, "ωB97M-V": 1.33}, {"member": "I", "note": "F* + HI → I* + HF. H goes to a terminal F that isn't bonded to that Ga atom. Another pose relaxed to a reacted state, so there may be an easier way. In r²SCAN+rVV10 this path's own products lie 0.7 eV above the saddle. Its path's highest saddle is another motion's."}, {"member": "acac", "note": "F* + Hacac → acac* + HF. acac is acetylacetonate. H goes to a terminal F that isn't bonded to that Ga atom. No saddle was found on its path, and the barrier is unknown."}, {"member": "hfac", "note": "F* + Hhfac → hfac* + HF. hfac is hexafluoroacetylacetonate. H goes to a terminal F that isn't bonded to that Ga atom. A learned potential found a lower route with no saddle. Its own record lists a doubt.", "r²SCAN+rVV10": 1.65, "HSE06-D3(BJ)": 1.66, "rev-vdW-DF2": 1.66, "RPBE": 1.8, "ωB97M-V": 1.63}], "agreement": {"margin": 0.03, "all methods but RPBE": {"on_each_member's_sign": {"agree": 3, "disagree": 0}, "on_each_pair's_order": {"agree": 3, "disagree": 0}}, "all methods": {"on_each_member's_sign": {"agree": 3, "disagree": 0}, "on_each_pair's_order": {"agree": 3, "disagree": 0}}, "HSE06-D3(BJ) against r²SCAN+rVV10": {"on_each_member's_sign": {"agree": 3, "disagree": 0}, "on_each_pair's_order": {"agree": 3, "disagree": 0}, "mean_difference": 0.0133, "mean_absolute_difference_as_percent_of_the_mean_size": 3.7, "mean_absolute_difference_in_changes_between_members_as_percent_of_their_mean_size": 15.7}, "rev-vdW-DF2 against r²SCAN+rVV10": {"on_each_member's_sign": {"agree": 3, "disagree": 0}, "on_each_pair's_order": {"agree": 3, "disagree": 0}, "mean_difference": -0.0533, "mean_absolute_difference_as_percent_of_the_mean_size": 4.8, "mean_absolute_difference_in_changes_between_members_as_percent_of_their_mean_size": 14.5}, "ωB97M-V against r²SCAN+rVV10": {"on_each_member's_sign": {"agree": 3, "disagree": 0}, "on_each_pair's_order": {"agree": 3, "disagree": 0}, "mean_difference": -0.0333, "mean_absolute_difference_as_percent_of_the_mean_size": 5.3, "mean_absolute_difference_in_changes_between_members_as_percent_of_their_mean_size": 21.7}, "RPBE against r²SCAN+rVV10": {"on_each_member's_sign": {"agree": 3, "disagree": 0}, "on_each_pair's_order": {"agree": 3, "disagree": 0}, "mean_difference": 0.0167, "mean_absolute_difference_as_percent_of_the_mean_size": 9.9, "mean_absolute_difference_in_changes_between_members_as_percent_of_their_mean_size": 37.3}}}, {"quantity": "the largest rise on the whole way from the reactants to the products, any desorption included, in eV", "methods_and_checks": ["A model of a step in thermal atomic layer etching. Materials and reagents are varied systematically, so this pair needn't be a known or workable etch. A star marks what is bound to the surface. Each gas is the one written molecule, though some would condense or form dimers, as those of Al and Ga do strongly. Plane-wave PAW DFT on slabs in the DFT code, with no zero-point terms. A learned potential proposed the structures, r²SCAN+rVV10 converged them, and any other method is a single point on those. This sort missed our check against the temperatures at which chlorosilanes begin to exchange Cl for F on fluoride powders, which tests only an order. Over 14 cases, the path's highest point over the free reagent in r²SCAN+rVV10 put 16 of 22 like pairs (73%) in the measured order, where the mark was 75% and chance gives 50%. No other reagent or sort of surface was tested. Si(CH₃)₄, which doesn't react, lay above SiCl₄ on 5 of the 5 fluorides that have both values, where the mark was 5 of 6. No single step's measured barrier was found. RPBE has no dispersion term, so can put a state that dispersion binds, as it does a large adsorbed molecule, far too high. The methods' agreement is therefore also counted without it. A search with twice the effort and another seed led DFT to a highest saddle or a product over 0.1 eV lower in 8 of 28 repeated cases (by up to 1.19 eV), and to another sort of outcome in 3. On bare oxides alone, it found a lower one in 4 of 7. "], "members": [{"member": "Br", "note": "F* + HBr → Br* + HF. H goes to a terminal F that isn't bonded to that Ga atom. The H–F bond is already made at the path's start, and its forming may have a barrier. In r²SCAN+rVV10 this path's own products lie 0.1 eV above the saddle. Its own record lists a doubt. Its path starts with one bond already parted, for which no saddle was located.", "r²SCAN+rVV10": 1.44, "HSE06-D3(BJ)": 1.21, "rev-vdW-DF2": 1.19, "RPBE": 0.67, "ωB97M-V": 1.29}, {"member": "Cl", "note": "F* + HCl → Cl* + HF. H goes to a terminal F that isn't bonded to that Ga atom. Once the gas had left, the ligand moved to another atom. The path was followed only to where the leaving halogen is still bonded to the surface, so a saddle may follow, and the rise may be larger. In r²SCAN+rVV10 it is the leaving molecule's desorption (with any later settling of the surface), after the exchange, from the most strongly bound state that a separate search found, into which no path was calculated. Along the path alone it's 1.00 eV. No saddle was found on its path. Its own record lists a doubt. Its path starts with one bond already parted, for which no saddle was located.", "r²SCAN+rVV10": 1.47, "HSE06-D3(BJ)": 1.23, "rev-vdW-DF2": 1.2, "RPBE": 0.69, "ωB97M-V": 1.31}, {"member": "HCOO", "note": "F* + HCOOH → HCOO* + HF. H goes to a terminal F that isn't bonded to that Ga atom. A learned potential found a lower route with no saddle. Its own record lists a doubt.", "r²SCAN+rVV10": 1.48, "HSE06-D3(BJ)": 1.36, "rev-vdW-DF2": 1.22, "RPBE": 1.34, "ωB97M-V": 1.33}, {"member": "I", "note": "F* + HI → I* + HF. H goes to a terminal F that isn't bonded to that Ga atom. Another pose relaxed to a reacted state, so there may be an easier way. In r²SCAN+rVV10 this path's own products lie 0.7 eV above the saddle. Its path ends far above the lowest product."}, {"member": "acac", "note": "F* + Hacac → acac* + HF. acac is acetylacetonate. H goes to a terminal F that isn't bonded to that Ga atom. No saddle was found on its path, and the barrier is unknown."}, {"member": "hfac", "note": "F* + Hhfac → hfac* + HF. hfac is hexafluoroacetylacetonate. H goes to a terminal F that isn't bonded to that Ga atom. A learned potential found a lower route with no saddle. Its own record lists a doubt.", "r²SCAN+rVV10": 1.65, "HSE06-D3(BJ)": 1.66, "rev-vdW-DF2": 1.66, "RPBE": 1.8, "ωB97M-V": 1.63}], "agreement": {"margin": 0.03, "all methods but RPBE": {"on_each_member's_sign": {"agree": 4, "disagree": 0}, "on_each_pair's_order": {"agree": 3, "disagree": 0, "too_close_to_tell": 3}}, "all methods": {"on_each_member's_sign": {"agree": 4, "disagree": 0}, "on_each_pair's_order": {"agree": 3, "disagree": 0, "too_close_to_tell": 3}}, "HSE06-D3(BJ) against r²SCAN+rVV10": {"on_each_member's_sign": {"agree": 4, "disagree": 0}, "on_each_pair's_order": {"agree": 4, "disagree": 0, "too_close_to_tell": 2}, "mean_difference": -0.145, "mean_absolute_difference_as_percent_of_the_mean_size": 9.9, "mean_absolute_difference_in_changes_between_members_as_percent_of_their_mean_size": 134.4}, "rev-vdW-DF2 against r²SCAN+rVV10": {"on_each_member's_sign": {"agree": 4, "disagree": 0}, "on_each_pair's_order": {"agree": 3, "disagree": 0, "too_close_to_tell": 3}, "mean_difference": -0.193, "mean_absolute_difference_as_percent_of_the_mean_size": 13.1, "mean_absolute_difference_in_changes_between_members_as_percent_of_their_mean_size": 132.8}, "ωB97M-V against r²SCAN+rVV10": {"on_each_member's_sign": {"agree": 4, "disagree": 0}, "on_each_pair's_order": {"agree": 4, "disagree": 0, "too_close_to_tell": 2}, "mean_difference": -0.12, "mean_absolute_difference_as_percent_of_the_mean_size": 7.9, "mean_absolute_difference_in_changes_between_members_as_percent_of_their_mean_size": 65.6}, "RPBE against r²SCAN+rVV10": {"on_each_member's_sign": {"agree": 4, "disagree": 0}, "on_each_pair's_order": {"agree": 4, "disagree": 0, "too_close_to_tell": 2}, "mean_difference": -0.385, "mean_absolute_difference_as_percent_of_the_mean_size": 30.5, "mean_absolute_difference_in_changes_between_members_as_percent_of_their_mean_size": 534.4}}}, {"quantity": "the saddle's energy from the gas, in eV", "methods_and_checks": ["A model of a step in thermal atomic layer etching. Materials and reagents are varied systematically, so this pair needn't be a known or workable etch. A star marks what is bound to the surface. Each gas is the one written molecule, though some would condense or form dimers, as those of Al and Ga do strongly. Plane-wave PAW DFT on slabs in the DFT code, with no zero-point terms. A learned potential proposed the structures, r²SCAN+rVV10 converged them, and any other method is a single point on those. This sort missed our check against the temperatures at which chlorosilanes begin to exchange Cl for F on fluoride powders, which tests only an order. Over 14 cases, the path's highest point over the free reagent in r²SCAN+rVV10 put 16 of 22 like pairs (73%) in the measured order, where the mark was 75% and chance gives 50%. No other reagent or sort of surface was tested. Si(CH₃)₄, which doesn't react, lay above SiCl₄ on 5 of the 5 fluorides that have both values, where the mark was 5 of 6. No single step's measured barrier was found. RPBE has no dispersion term, so can put a state that dispersion binds, as it does a large adsorbed molecule, far too high. The methods' agreement is therefore also counted without it. A search with twice the effort and another seed led DFT to a highest saddle or a product over 0.1 eV lower in 8 of 28 repeated cases (by up to 1.19 eV), and to another sort of outcome in 3. On bare oxides alone, it found a lower one in 4 of 7. "], "members": [{"member": "Br", "note": "F* + HBr → Br* + HF. H goes to a terminal F that isn't bonded to that Ga atom. The H–F bond is already made at the path's start, and its forming may have a barrier. In r²SCAN+rVV10 this path's own products lie 0.1 eV above the saddle. Its own record lists a doubt. Its path starts with one bond already parted, for which no saddle was located.", "r²SCAN+rVV10": -0.39, "HSE06-D3(BJ)": -0.31, "rev-vdW-DF2": -0.29, "RPBE": 0.3, "ωB97M-V": -0.34}, {"member": "Cl", "note": "F* + HCl → Cl* + HF. H goes to a terminal F that isn't bonded to that Ga atom. Once the gas had left, the ligand moved to another atom. The path rises with no saddle."}, {"member": "HCOO", "note": "F* + HCOOH → HCOO* + HF. H goes to a terminal F that isn't bonded to that Ga atom. A learned potential found a lower route with no saddle. Its own record lists a doubt.", "r²SCAN+rVV10": -0.68, "HSE06-D3(BJ)": -0.42, "rev-vdW-DF2": -0.42, "RPBE": 0.44, "ωB97M-V": -0.57}, {"member": "I", "note": "F* + HI → I* + HF. H goes to a terminal F that isn't bonded to that Ga atom. Another pose relaxed to a reacted state, so there may be an easier way. In r²SCAN+rVV10 this path's own products lie 0.7 eV above the saddle. Its path's highest saddle is another motion's."}, {"member": "acac", "note": "F* + Hacac → acac* + HF. acac is acetylacetonate. H goes to a terminal F that isn't bonded to that Ga atom. No saddle was found on its path, and the barrier is unknown."}, {"member": "hfac", "note": "F* + Hhfac → hfac* + HF. hfac is hexafluoroacetylacetonate. H goes to a terminal F that isn't bonded to that Ga atom. A learned potential found a lower route with no saddle. Its own record lists a doubt.", "r²SCAN+rVV10": -0.08, "HSE06-D3(BJ)": 0.29, "rev-vdW-DF2": 0.37, "RPBE": 1.74, "ωB97M-V": 0.02}], "agreement": {"margin": 0.03, "all methods but RPBE": {"on_each_member's_sign": {"agree": 2, "disagree": 1}, "on_each_pair's_order": {"agree": 3, "disagree": 0}}, "all methods": {"on_each_member's_sign": {"agree": 0, "disagree": 3}, "on_each_pair's_order": {"agree": 2, "disagree": 1}}, "HSE06-D3(BJ) against r²SCAN+rVV10": {"on_each_member's_sign": {"agree": 2, "disagree": 1}, "on_each_pair's_order": {"agree": 3, "disagree": 0}, "mean_difference": 0.237, "mean_absolute_difference_as_percent_of_the_mean_size": 61.7, "mean_absolute_difference_in_changes_between_members_as_percent_of_their_mean_size": 48.3}, "rev-vdW-DF2 against r²SCAN+rVV10": {"on_each_member's_sign": {"agree": 2, "disagree": 1}, "on_each_pair's_order": {"agree": 3, "disagree": 0}, "mean_difference": 0.27, "mean_absolute_difference_as_percent_of_the_mean_size": 70.4, "mean_absolute_difference_in_changes_between_members_as_percent_of_their_mean_size": 58.3}, "ωB97M-V against r²SCAN+rVV10": {"on_each_member's_sign": {"agree": 2, "disagree": 0, "too_close_to_tell": 1}, "on_each_pair's_order": {"agree": 3, "disagree": 0}, "mean_difference": 0.0867, "mean_absolute_difference_as_percent_of_the_mean_size": 22.6, "mean_absolute_difference_in_changes_between_members_as_percent_of_their_mean_size": 10.0}, "RPBE against r²SCAN+rVV10": {"on_each_member's_sign": {"agree": 0, "disagree": 3}, "on_each_pair's_order": {"agree": 2, "disagree": 1}, "mean_difference": 1.21, "mean_absolute_difference_as_percent_of_the_mean_size": 315.7, "mean_absolute_difference_in_changes_between_members_as_percent_of_their_mean_size": 188.3}}}, {"quantity": "the reaction energy, in eV", "methods_and_checks": ["A model of a step in thermal atomic layer etching. Materials and reagents are varied systematically, so this pair needn't be a known or workable etch. A star marks what is bound to the surface. Each gas is the one written molecule, though some would condense or form dimers, as those of Al and Ga do strongly. Plane-wave PAW DFT on slabs in the DFT code, with no zero-point terms. A learned potential proposed the structures, r²SCAN+rVV10 converged them, and any other method is a single point on those. This sort missed our check against the temperatures at which chlorosilanes begin to exchange Cl for F on fluoride powders, which tests only an order. Over 14 cases, the path's highest point over the free reagent in r²SCAN+rVV10 put 16 of 22 like pairs (73%) in the measured order, where the mark was 75% and chance gives 50%. No other reagent or sort of surface was tested. Si(CH₃)₄, which doesn't react, lay above SiCl₄ on 5 of the 5 fluorides that have both values, where the mark was 5 of 6. No single step's measured barrier was found. RPBE has no dispersion term, so can put a state that dispersion binds, as it does a large adsorbed molecule, far too high. The methods' agreement is therefore also counted without it. A search with twice the effort and another seed led DFT to a highest saddle or a product over 0.1 eV lower in 8 of 28 repeated cases (by up to 1.19 eV), and to another sort of outcome in 3. On bare oxides alone, it found a lower one in 4 of 7. "], "members": [{"member": "Br", "note": "F* + HBr → Br* + HF. Its own record lists a doubt.", "r²SCAN+rVV10": -0.24, "HSE06-D3(BJ)": -0.32, "rev-vdW-DF2": -0.26, "RPBE": 0.02, "ωB97M-V": -0.26}, {"member": "Cl", "note": "F* + HCl → Cl* + HF. Once the gas had left, the ligand moved to another atom. A first search with the ligand held on the reacting atom put it 0.2 eV higher in r²SCAN+rVV10. Its own record lists a doubt.", "r²SCAN+rVV10": -0.21, "HSE06-D3(BJ)": -0.31, "rev-vdW-DF2": -0.24, "RPBE": -0.12, "ωB97M-V": -0.26}, {"member": "HCOO", "note": "F* + HCOOH → HCOO* + HF. Its own record lists a doubt.", "r²SCAN+rVV10": -1.15, "HSE06-D3(BJ)": -1.06, "rev-vdW-DF2": -0.96, "RPBE": -0.44, "ωB97M-V": -1.15}, {"member": "I", "note": "F* + HI → I* + HF. The surface after is in the lowest form that was found with the ligand on that atom, and not the path's own. Its own record lists a doubt.", "r²SCAN+rVV10": -0.36, "rev-vdW-DF2": -0.4, "RPBE": -0.06, "HSE06-D3(BJ)": -0.49, "ωB97M-V": -0.36}, {"member": "acac", "note": "F* + Hacac → acac* + HF. acac is acetylacetonate. The surface after is in the lowest form that was found with the ligand on that atom, and not the path's own.", "r²SCAN+rVV10": -1.24, "rev-vdW-DF2": -1.01, "RPBE": -0.17, "HSE06-D3(BJ)": -1.16, "ωB97M-V": -1.33}, {"member": "hfac", "note": "F* + Hhfac → hfac* + HF. hfac is hexafluoroacetylacetonate. Its own record lists a doubt.", "r²SCAN+rVV10": -1.08, "HSE06-D3(BJ)": -0.71, "rev-vdW-DF2": -0.61, "RPBE": 0.7, "ωB97M-V": -1.04}], "agreement": {"margin": 0.03, "all methods but RPBE": {"on_each_member's_sign": {"agree": 6, "disagree": 0}, "on_each_pair's_order": {"agree": 14, "disagree": 0, "too_close_to_tell": 1}}, "all methods": {"on_each_member's_sign": {"agree": 4, "disagree": 1, "too_close_to_tell": 1}, "on_each_pair's_order": {"agree": 9, "disagree": 5, "too_close_to_tell": 1}}, "HSE06-D3(BJ) against r²SCAN+rVV10": {"on_each_member's_sign": {"agree": 6, "disagree": 0}, "on_each_pair's_order": {"agree": 14, "disagree": 0, "too_close_to_tell": 1}, "mean_difference": 0.0383, "mean_absolute_difference_as_percent_of_the_mean_size": 19.9, "mean_absolute_difference_in_changes_between_members_as_percent_of_their_mean_size": 37.6}, "rev-vdW-DF2 against r²SCAN+rVV10": {"on_each_member's_sign": {"agree": 6, "disagree": 0}, "on_each_pair's_order": {"agree": 14, "disagree": 0, "too_close_to_tell": 1}, "mean_difference": 0.133, "mean_absolute_difference_as_percent_of_the_mean_size": 22.9, "mean_absolute_difference_in_changes_between_members_as_percent_of_their_mean_size": 41.2}, "ωB97M-V against r²SCAN+rVV10": {"on_each_member's_sign": {"agree": 6, "disagree": 0}, "on_each_pair's_order": {"agree": 14, "disagree": 0, "too_close_to_tell": 1}, "mean_difference": -0.02, "mean_absolute_difference_as_percent_of_the_mean_size": 4.7, "mean_absolute_difference_in_changes_between_members_as_percent_of_their_mean_size": 9.5}, "RPBE against r²SCAN+rVV10": {"on_each_member's_sign": {"agree": 4, "disagree": 1, "too_close_to_tell": 1}, "on_each_pair's_order": {"agree": 9, "disagree": 5, "too_close_to_tell": 1}, "mean_difference": 0.702, "mean_absolute_difference_as_percent_of_the_mean_size": 98.4, "mean_absolute_difference_in_changes_between_members_as_percent_of_their_mean_size": 131.3}}}, {"quantity": "the adsorption energy, in eV", "methods_and_checks": ["A model of a step in thermal atomic layer etching. Materials and reagents are varied systematically, so this pair needn't be a known or workable etch. A star marks what is bound to the surface. Each gas is the one written molecule, though some would condense or form dimers, as those of Al and Ga do strongly. Plane-wave PAW DFT on slabs in the DFT code, with no zero-point terms. A learned potential proposed the structures, r²SCAN+rVV10 converged them, and any other method is a single point on those. This sort missed our check against the temperatures at which chlorosilanes begin to exchange Cl for F on fluoride powders, which tests only an order. Over 14 cases, the path's highest point over the free reagent in r²SCAN+rVV10 put 16 of 22 like pairs (73%) in the measured order, where the mark was 75% and chance gives 50%. No other reagent or sort of surface was tested. Si(CH₃)₄, which doesn't react, lay above SiCl₄ on 5 of the 5 fluorides that have both values, where the mark was 5 of 6. No single step's measured barrier was found. RPBE has no dispersion term, so can put a state that dispersion binds, as it does a large adsorbed molecule, far too high. The methods' agreement is therefore also counted without it. A search with twice the effort and another seed led DFT to a highest saddle or a product over 0.1 eV lower in 8 of 28 repeated cases (by up to 1.19 eV), and to another sort of outcome in 3. On bare oxides alone, it found a lower one in 4 of 7. "], "members": [{"member": "HCOO", "note": "F* + HCOOH → HCOO* + HF. Its own record lists a doubt.", "r²SCAN+rVV10": -1.96, "HSE06-D3(BJ)": -1.77, "rev-vdW-DF2": -1.64, "RPBE": -0.9, "ωB97M-V": -1.9}, {"member": "I", "note": "F* + HI → I* + HF. Its own record lists a doubt.", "r²SCAN+rVV10": -0.99, "HSE06-D3(BJ)": -0.9, "rev-vdW-DF2": -0.83, "RPBE": -0.17, "ωB97M-V": -0.9}, {"member": "acac", "note": "F* + Hacac → acac* + HF. acac is acetylacetonate.", "r²SCAN+rVV10": -2.27, "HSE06-D3(BJ)": -2.02, "rev-vdW-DF2": -1.9, "RPBE": -0.79, "ωB97M-V": -2.22}, {"member": "hfac", "note": "F* + Hhfac → hfac* + HF. hfac is hexafluoroacetylacetonate. Its own record lists a doubt.", "r²SCAN+rVV10": -1.72, "HSE06-D3(BJ)": -1.36, "rev-vdW-DF2": -1.29, "RPBE": -0.06, "ωB97M-V": -1.61}], "agreement": {"margin": 0.03, "all methods but RPBE": {"on_each_member's_sign": {"agree": 4, "disagree": 0}, "on_each_pair's_order": {"agree": 6, "disagree": 0}}, "all methods": {"on_each_member's_sign": {"agree": 4, "disagree": 0}, "on_each_pair's_order": {"agree": 4, "disagree": 2}}, "HSE06-D3(BJ) against r²SCAN+rVV10": {"on_each_member's_sign": {"agree": 4, "disagree": 0}, "on_each_pair's_order": {"agree": 6, "disagree": 0}, "mean_difference": 0.222, "mean_absolute_difference_as_percent_of_the_mean_size": 12.8, "mean_absolute_difference_in_changes_between_members_as_percent_of_their_mean_size": 21.3}, "rev-vdW-DF2 against r²SCAN+rVV10": {"on_each_member's_sign": {"agree": 4, "disagree": 0}, "on_each_pair's_order": {"agree": 6, "disagree": 0}, "mean_difference": 0.32, "mean_absolute_difference_as_percent_of_the_mean_size": 18.4, "mean_absolute_difference_in_changes_between_members_as_percent_of_their_mean_size": 21.1}, "ωB97M-V against r²SCAN+rVV10": {"on_each_member's_sign": {"agree": 4, "disagree": 0}, "on_each_pair's_order": {"agree": 6, "disagree": 0}, "mean_difference": 0.0775, "mean_absolute_difference_as_percent_of_the_mean_size": 4.5, "mean_absolute_difference_in_changes_between_members_as_percent_of_their_mean_size": 5.1}, "RPBE against r²SCAN+rVV10": {"on_each_member's_sign": {"agree": 4, "disagree": 0}, "on_each_pair's_order": {"agree": 4, "disagree": 2}, "mean_difference": 1.25, "mean_absolute_difference_as_percent_of_the_mean_size": 72.3, "mean_absolute_difference_in_changes_between_members_as_percent_of_their_mean_size": 72.1}}}]}